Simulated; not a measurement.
{"formula": "AgF", "space_group": "P6_3/mmc", "property": "electric field gradients and quadrupole couplings", "method": {"name": "r²SCAN", "program": "dft", "known_error": "In our tests on 74 crystals, 83 quadrupole couplings of various elements lay typically 10% from the measured ones, and within 25% four times in five, though small ones can be far off."}, "notes": ["The gradients are for atoms at rest. Vzz is the tensor's principal value of largest size.", "The remaining notes are on the crystal's structure and ground state.", "r²SCAN puts Cu's and Ag's filled d levels too high, so such a compound's gap is typically 1 to 2 eV too narrow, and can close."], "values": {"sites": {"Ag": {"Vzz_1e21_V_per_m2": -5.14, "asymmetry": 0.0, "Vzz_axis": "along c"}, "F": {"Vzz_1e21_V_per_m2": 4.05, "asymmetry": 0.0}}}, "structure": {"cell": {"a": 3.155, "c": 6.577}, "sites": [["Ag", "2c", "1/3", "2/3", 0.25], ["F", "2a", 0, 0, 0]], "relaxed_in": "r²SCAN", "starting_structure": "a calculated one from the Materials Cloud three-dimensional crystals database, as copied in the data set Massive Atomic Diversity"}, "ground_state": {"method": "r²SCAN", "program": "dft", "energy_above_hull_meV_per_atom": 0, "magnetic_order": "none"}, "notes_on_the_results": {"notes": ["By Löwdin's projections, Ag's d orbitals hold 9.94 electrons, and dxy + dx²−y² − (dxz + dyz)/2 − dz² is +0.01, with z along the axis of Vzz. These counts move charge from anions to cations, so they compare only between sites with like neighbours, and to about 0.03 electron. A positive imbalance makes Vzz more positive, but uneven p orbitals, which aren't counted, often outweigh it."]}, "run_times": {"this_property": ["r²SCAN single point with electric field gradients (4 atoms, 864 k-points): 3 s on 4 vCPUs (AMD EPYC).", "r²SCAN single point (4 atoms, 864 k-points): 4 s on 4 vCPUs (AMD EPYC).", "Together these used 28 vCPU-seconds."]}}